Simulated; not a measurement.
{"formula": "KTlZrF6", "space_group": "P-31c", "property": "effective masses", "method": {"name": "r²SCAN without spin–orbit coupling or phonons, as the bare bands' conductivity masses, averaged over each edge's carriers at 300 K", "program": "The DFT code and BoltzTraP2 26.3.1", "known_error": "Without spin–orbit coupling, masses in compounds of Tl, Pb, Bi, Po or At can be far off, and in our tests on two lead chalcogenides were about four times the measured ones or more."}, "notes": ["A carrier's mass is the harmonic mean over directions.", "The distance to the next band is the least at one k-point, among the states within 0.1 eV of the edge.", "Spin–orbit coupling on its heavy atoms can change the masses markedly.", "The remaining notes are on the crystal's structure and ground state.", "The gap of a halide in r²SCAN is typically 25 to 35% too narrow, by our tests.", "With spin–orbit coupling a gap in r²SCAN is usually too narrow, so it needn't be nearer the real one than the gap without."], "values": {"electron_mass_mₑ": 0.97, "electron_masses_by_direction_mₑ": {"in the ab plane": 1.8, "along c": 0.51}, "electron_density_of_states_mass_mₑ": 1.1, "effective_density_of_conduction_states_at_300_K_per_cm3": 2.9e+19, "conduction_bottom_at": "Γ", "distance_to_the_next_conduction_band_eV": 0.86, "hole_mass_mₑ": 1.8, "hole_masses_by_direction_mₑ": {"in the ab plane": 2.0, "along c": 1.6}, "hole_density_of_states_mass_mₑ": 1.7, "effective_density_of_valence_states_at_300_K_per_cm3": 5.6e+19, "valence_top_at": "Γ", "distance_to_the_next_valence_band_eV": 0.31}, "structure": {"cell": {"a": 6.497, "c": 9.752}, "sites": [["K", "2c", "1/3", "2/3", 0.25], ["Tl", "2b", 0, 0, 0], ["Zr", "2d", "2/3", "1/3", 0.25], ["F", "12i", 0.0718, 0.4099, 0.6358]], "relaxed_in": "r²SCAN", "starting_structure": "a calculated one from the Alexandria database"}, "ground_state": {"method": "r²SCAN", "program": "dft", "energy_above_hull_meV_per_atom": 52, "magnetic_order": "none"}, "run_times": {"this_property": ["r²SCAN single point with band energies (18 atoms, 24 k-points, bands at 32 k-points): 29 s on 4 vCPUs (Intel Xeon).", "r²SCAN single point with band energies, 4 runs (18 atoms, 24 k-points): from 16 s (bands at 144 k-points) to 30 s (bands at 320 k-points) on 16 vCPUs (Intel Xeon), summing to 90 s.", "BoltzTraP2, band interpolation and Boltzmann transport (18 atoms, 3 bands, 277 irreducible k-points): 4 s on 4 vCPUs (Intel Xeon).", "Together these used 26 vCPU-minutes."]}}